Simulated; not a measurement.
{"formula": "Mg3Co2In7", "space_group": "C2/c", "property": "orbital make-up of the electronic states", "method": {"name": "r²SCAN, with Löwdin's projections of the states", "program": "our DFT code", "known_error": "In our tests on 61 crystals, our DFT code and VASP agreed within 0.05 eV on a centre and 1 point on a share nine times in ten, but another choice of orbitals often changes a share by 10 to 60% of itself, and typically moves a centre by 0.1 eV, or by 0.3 for an early metal's d and 0.7 for a metal's p."}, "notes": ["Our DFT code projects the states on free atoms' orbitals, made orthogonal by Löwdin's method, and our own script averages over energy, so counts and shares are approximate.", "A shell's centre is the mean energy of the middle 80% of its filled states, over all its element's atoms, and its marks are the means around their 10% and 90% points. Its count includes its share of the bonds, so a formally empty shell has one too.", "Energies are from the Fermi level, and states are counted down to −12 eV, or −17 for In 5s and In 5p. A shell may have gaps between its marks, so its centre is a mean and needn't be a level. Weight in a distant band can pull a mark far out, and the centre too.", "Densities of states are of both spins, and are converged to about 5%, except beside narrow peaks and in dips. Those at the Fermi level are averaged over about 0.1 eV, so beside a steep edge they take in its tail.", "The rest of the states lies in shells that aren't named, such as most elements' outer s, or in no orbital, as between the atoms. Most metals' empty p shells aren't projected on, so their neighbours' counts and shares take in part of that weight.", "These states are calculated without spin–orbit coupling, which would split In 5p.", "The remaining notes are on the crystal's structure and ground state.", "r²SCAN puts the magnetic metals Cr, Fe and Co too low in energy beside many of their compounds, so one that has been made can seem unstable, most of all where that element is among its competing phases.", "r²SCAN can give a metal moments that are too large, or that the real one lacks, and can choose the wrong order."], "structure": {"cell": {"a": 9.826, "b": 10.256, "c": 10.136, "beta": 91.39}, "sites": [["Mg", "4e", 0, 0.1857, 0.25], ["Mg", "8f", 0.2052, 0.446, 0.3024], ["Co", "8f", 0.2441, 0.2706, 0.8514], ["In", "4e", 0, 0.7709, 0.25], ["In", "8f", 0.0696, 0.3755, 0.023], ["In", "8f", 0.1206, 0.0756, 0.9835], ["In", "8f", 0.2346, 0.3373, 0.6057]], "relaxed_in": "r²SCAN", "starting_structure": "a guess, made by putting other elements into another crystal's structure, and relaxing or resizing it with learned potentials"}, "values": {"filled_shells": {"Co 3d": {"electrons_per_atom": 8.1, "centre_eV": -1.6, "lower_mark_eV": -2.8, "upper_mark_eV": -0.7}, "In 5s": {"electrons_per_atom": 1.2, "centre_eV": -5.82, "lower_mark_eV": -9.0, "upper_mark_eV": -2.0}, "In 5p": {"electrons_per_atom": 2.4, "centre_eV": -3.34, "lower_mark_eV": -7.5, "upper_mark_eV": -0.8}}, "states_at_the_fermi_level_per_eV_per_atom": 0.35, "mean_states_per_eV_per_atom_in_ranges_from_the_fermi_level": {"−1.5 to 0 eV": 0.7, "−0.3 to 0 eV": 0.35, "0 to 0.3 eV": 0.4, "0 to 1.5 eV": 0.41}, "shares_at_the_fermi_level_percent": {"In 5p": 46, "Co 3d": 35, "In 5s": 10, "the rest": 9}, "states_at_the_fermi_level_per_eV_per_atom_of_its_element": {"Co 3d": 0.74, "In 5s": 0.062, "In 5p": 0.28}}, "ground_state": {"method": "r²SCAN", "program": "our DFT code", "energy_above_hull_meV_per_atom": 36, "magnetic_order": "ferromagnetic"}, "notes_on_the_results": {"notes": ["Within 1.5 eV of the Fermi level the density of states, per eV and atom and averaged over about 0.1 eV, is highest (1.11) at −1.20 eV. It stays above half of that from −2.53 to −0.63 eV, which reaches beyond those 1.5 eV. Within 1.5 eV of the Fermi level it is lowest (0.30) at −0.30 eV."]}, "run_times": {"this_property": ["Our DFT code, r²SCAN single point with density of states (24 atoms, 100 k-points, 700-point k-mesh for the density of states, spin-polarised): 16 min on 16 vCPUs (Intel Xeon)."]}}